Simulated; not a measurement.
{"formula": "Y3Ru2Au", "space_group": "P4/mmm", "property": "plasma frequency and Fermi velocity", "method": {"name": "r²SCAN", "program": "The DFT code and BoltzTraP2 26.3.1", "known_error": "In our tests on 28 metals, its plasma frequencies missed the measured ones by 13% in the median and were mostly too high, most of all in the magnets Fe and FeSn, at 1.7 and 2.6 times the measured."}, "notes": ["BoltzTraP2 interpolated the bands from 1045 irreducible k-points. The sums over the Fermi surface are at 300 K, without spin–orbit coupling. The plasma frequency is Drude's, unscreened. All electrons are taken to have one mean free path λ, which isn't calculated. Correlations that make electrons heavier are left out."], "values": {"plasma_frequency_eV": 4.73, "rms_fermi_velocity_1e5_m_per_s": 6.07, "resistivity_times_mean_free_path_1e-16_ohm_m2": 14.0, "lowest_plasma_frequency_eV": 3.86, "highest_plasma_frequency_eV": 6.11, "resistivity_times_mean_free_path_along_best_axis_1e-16_ohm_m2": 8.45, "resistivity_times_mean_free_path_along_worst_axis_1e-16_ohm_m2": 20.8}, "structure": {"cell": {"a": 3.435, "c": 10.524}, "sites": [["Y", "1a", 0, 0, 0], ["Y", "2g", 0, 0, 0.3171], ["Ru", "2h", 0.5, 0.5, 0.1649], ["Au", "1d", 0.5, 0.5, 0.5]], "relaxed_in": "r²SCAN", "starting_structure": "a calculated one from the Alexandria database"}, "ground_state": {"method": "r²SCAN", "program": "dft", "energy_above_hull_meV_per_atom": 0, "magnetic_order": "none"}, "notes_on_the_results": {"notes": ["The plasma frequency is 3.86 eV in the ab plane and 6.11 along c, with a root mean square of 4.73. On their own k-mesh, these sums have 0.48 states per eV and atom at the Fermi level.", "The resistivity times λ is 20.8 × 10⁻¹⁶ Ω m² in the ab plane and 8.45 along c, with a harmonic mean of 14.0."]}, "run_times": {"this_property": ["r²SCAN single point with band energies, 2 runs (6 atoms, 384 k-points): 11 s (bands at 72 k-points) and 15 s (bands at 168 k-points) on 4 vCPUs (AMD EPYC).", "r²SCAN single point with band energies, 5 runs (6 atoms, 384 k-points): from 5 s (bands at 385 k-points) to 23 s (bands at 1,045 k-points) on 16 vCPUs (AMD EPYC), summing to 62 s.", "BoltzTraP2, band interpolation and Boltzmann transport, 4 runs (6 atoms, 4 bands): from 5 s (168 irreducible k-points) to 12 s (1,045 irreducible k-points) on 4 vCPUs (AMD EPYC), summing to 29 s.", "Together these used 20 vCPU-minutes."]}}